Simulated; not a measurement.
{"formula": "NaMn2VF8", "space_group": "Cmmm", "property": "altermagnetism and spin splitting", "method": {"name": "r²SCAN+U (U = 1.7 eV on Mn and 1 eV on V)", "program": "dft", "known_error": "Its classing of a given order agreed with a second analysis for all 137 antiferromagnets in our tests, so it is as sure as the calculated order and structure."}, "notes": ["In the calculated order, spins are parallel out to 3.31 Å, and opposed in half of the Mn–V pairs at 3.82 Å and in all of the Mn–Mn pairs at 4.86 Å. The real crystal's pattern can be another.", "The remaining notes are on the crystal's structure and ground state.", "In our tests on five chlorides and bromides, the gap in r²SCAN with a U was up to 1.5 eV too narrow. We have tested no fluoride, whose gap may be several eV too narrow.", "r²SCAN+U can choose the wrong magnetic order, or give one to a crystal that really has none."], "values": {"is_altermagnet": false, "largest_spin_moment_within_a_sphere_μB": 4.23}, "structure": {"cell": {"a": 6.868, "b": 6.886, "c": 6.575}, "sites": [["Na", "2a", 0, 0, 0], ["Mn", "4l", 0, 0.5, 0.248], ["V", "2d", 0, 0, 0.5], ["F", "4i", 0, 0.3134, 0], ["F", "4j", 0, 0.2942, 0.5], ["F", "8o", 0.1927, 0, 0.2881]], "relaxed_in": "r²SCAN+U (U = 1.7 eV on Mn and 1 eV on V)", "starting_structure": "a calculated one from the Alexandria database"}, "ground_state": {"method": "r²SCAN+U", "program": "dft", "energy_above_hull_meV_per_atom": 11, "magnetic_order": "antiferromagnetic"}, "notes_on_the_results": {"notes": ["It isn't an altermagnet, since a translation takes one spin's atoms to the other's, which makes the two spins' bands the same at every k-point. None of the orders that were searched is one."]}}